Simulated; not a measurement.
{"step": "Al(N(CH3)2)(MeCp)* → Al(MeCp)* + N(CH3)2*", "abbreviations": {"MeCp": "methylcyclopentadienyl, C6H7"}, "face": "D0₂₃-ZrAl₃(110)", "about": "Part of a network of reactions for the thermal atomic layer deposition of ZrAl3 on itself. The slab was cut from the crystal at rev-vdW-DF2's lattice (a = 4.007, c = 17.296 Å), and is 8.6 Å thick, with its lowest 57% of atoms held and Al outermost. In rev-vdW-DF2 it had the lowest surface energy of 26 endings of 5 low-index faces that aren't polar, each in its smallest cell, at chemical potentials midway between those of the film's equilibria with its two neighbouring solids. In rev-vdW-DF2's tests of this slab with Cl, CO and an adatom, a finer k-mesh than the energies' moved an energy of adsorption by up to 0.03 eV (1.9%), a wider cell (where the site was the same) by 0.01 eV (0.7%), and more held layers by 0.05 eV (3.6%), where the percentages are of those energies' mean size. The film is taken to be this form of the crystal, though it may grow in another, or be amorphous.", "method": "Plane-wave PAW DFT in our DFT code. rev-vdW-DF2 made the structures and vibrations, from starts that learned potentials proposed, and r²SCAN+rVV10, optB88-vdW and RPBE are single points on those structures. optB88-vdW is close kin to rev-vdW-DF2, so their agreement shows little, and RPBE has no dispersion, so it binds large fragments too weakly. A star marks what is adsorbed. Each fragment is alone in its cell on a clean face, where a film that grows is crowded and rough. Energies are electronic, with no zero-point energy unless they say so. The slab is Al110Zr30, with its lowest 80 atoms held, in a cell of 2.45 nm² by 27.5 Å, with a dipole correction. Its k-mesh is 2×2 shifted for structures and 2×2 shifted for energies, which are extrapolated from a Gaussian smearing of 0.2 eV. Each energy had a search for lower electronic states. rev-vdW-DF2's also tested for a magnet, and the other methods have spin only where it found one. Wavenumbers are with the slab held still, so by the reduced mass the stretch of a bond to one of its atoms is too low, by up to about half where that atom is much the lighter. Reactants and products are each at their lowest found, and apart, from runs that aren't among those timed here. Atoms count as bonded within 1.22 times the sum of their covalent radii plus 0.1 Å, and hollows of different stacking aren't told apart.", "search": "The learned potential PET-MAD began 18 scans and 40 guesses with the bonds half made, and refined the lowest, which it also tried at 24 other places. Another learned potential climbed from 32 copies of the lowest tops. DFT tried 4 of the lowest paths, and a lower one may exist. Moves between sites and conformers are taken to be faster than the step. One calculator jumped between all these structures, which is the likely cause of any warning on its trajectory's energy.", "known_errors": ["Against 15 barriers of small molecules on Ru, Rh, Ir and NiAl, derived from measurements (three are those of functionals that match molecular beams, one of them RPBE), the mean absolute error was 0.41 eV (46% of the mean size) in rev-vdW-DF2, 0.50 (55%) in r²SCAN+rVV10, 0.35 (39%) in optB88-vdW and 0.16 (18%) in RPBE. On average rev-vdW-DF2 put the 7 from the gas 0.56 eV (77%) too low, the 5 splittings on the surface 0.29 eV (31%) too low and the 3 recombinations 0.28 eV (22%) too high. In rev-vdW-DF2, 29 differences between them of over 0.2 eV (0.87 on average) were 58% off, and 86% had the right sign. So rev-vdW-DF2 missed our pass mark (0.2 eV and 25%, with differences under 50% off and 85% right in sign). RPBE met it. Trends between faces are barely tested. No measured case had a halogen, a precursor or a large ligand, or was on Mo or a silicide.", "In all 26 whole reactions that were checked against tabulated enthalpies (of metal halides, carbonyls and RuO₄), all four methods put the way from the gaseous precursor to the film too far uphill, by a mean 1.6 to 1.9 eV a molecule (47% to 57% of the mean size). Their spread doesn't show this error, and how it's shared among the steps is unknown.", "A random 162 steps were searched again on PET-MAD alone, about three times as hard and from another seed. In rev-vdW-DF2 its top was over 0.1 eV lower (about 14% of a typical barrier) in 24, and that much higher in 11. Only 10 of the lower ones were converged saddles that lead to the products, and those were at most 0.5 eV lower.", "As a test of the program alone, VASP made r²SCAN+rVV10 single points on the same structures for 1099 steps of smaller fragments without spin. Its barriers differed from our DFT code's by a mean 0.004 eV (0.6% of their mean size), and by at most 0.03."], "outcome": "The top is a saddle that was converged on DFT's forces, with a negative curvature along its mode. DFT relaxations from its two sides gave the structures before and after it. Those could stop at 0.05 eV/Å, so either may be a shelf and no true minimum.", "top_above_the_reactants_eV": {"rev-vdW-DF2": 0.8, "r²SCAN+rVV10": 0.84, "optB88-vdW": 0.79, "RPBE": 0.65, "range": "0.19 eV, 25% of their mean size (0.05 eV without RPBE)"}, "reaction_energy_eV": {"rev-vdW-DF2": -0.13, "r²SCAN+rVV10": -0.18, "optB88-vdW": -0.08, "RPBE": -0.36, "range": "0.28 eV, 149% of their mean size (0.10 eV without RPBE)", "signs": "agree"}, "rates": {"about": "By transition-state theory, at kT/h over the highest in free energy of the top and the two sides, with no tunnelling, diffusion or count of equivalent paths. Where two fragments meet, a constant is per site, and is to be multiplied by both coverages. The adsorbate's atoms vibrate harmonically on a rigid slab, with imaginary modes and those under 50 cm⁻¹ raised to that, which understates the entropy of what is loosely bound.", "°C": [200, 300, 400], "forward": {"rev-vdW-DF2_zero_point_change_to_the_top_eV": -0.02, "rev-vdW-DF2_prefactor_over_the_top_at_300_°C_per_s": "1.5e+13", "log10_rate_constant_per_s": {"rev-vdW-DF2": [4.9, 6.4, 7.4], "r²SCAN+rVV10": [4.4, 6.0, 7.1], "optB88-vdW": [5.0, 6.4, 7.5], "RPBE": [6.5, 7.7, 8.6], "range": [2.1, 1.7, 1.5], "range_without_RPBE": [0.6, 0.4, 0.4]}}, "backward": {"rev-vdW-DF2_zero_point_change_to_the_top_eV": -0.04, "rev-vdW-DF2_prefactor_over_the_top_at_300_°C_per_s": "7.9e+12", "log10_rate_constant_per_s": {"rev-vdW-DF2": [3.4, 5.1, 6.3], "r²SCAN+rVV10": [2.5, 4.3, 5.6], "optB88-vdW": [4.0, 5.6, 6.7], "RPBE": [2.6, 4.4, 5.7], "range": [1.5, 1.3, 1.1], "range_without_RPBE": [1.5, 1.3, 1.1]}}}, "in_rev-vdW-DF2": {"apart": {"Al(N(CH3)2)(MeCp)*": "Al to 4 Al and 1 Zr; C to 1 Al; N to 1 Al", "Al(MeCp)*": "Al to 4 Al and 1 Zr", "N(CH3)2*": "N to 2 Al"}, "along_the_path": {"before": {"eV_against_the_top_on_the_structures_mesh": -0.68, "parting_Al1–N19_Å": 1.99, "bonded": "Al to 4 Al and 1 Zr; N to 1 Al"}, "top": {"eV_against_the_top_on_the_structures_mesh": 0.0, "parting_Al1–N19_Å": 3.12, "bonded": "Al to 4 Al and 1 Zr; N to 1 Al"}, "after": {"eV_against_the_top_on_the_structures_mesh": -0.77, "parting_Al1–N19_Å": 4.14, "bonded": "Al to 2 Al and 1 Zr; N to 2 Al"}}, "at_the_top": {"bonds_to_the_slab_Å": {"Al1–Zr(s)": [2.75], "Al1–Al(s)": [2.92, 2.97, 3.07, 3.17], "N19–Al(s)": [1.86]}, "own_bonds_Å": {"Al1–C6": 2.47, "C2–C6": 1.5, "Al1–C7": 2.49, "C6–C7": 1.42, "Al1–C9": 2.32, "C7–C9": 1.42, "Al1–C11": 2.17, "C9–C11": 1.42, "Al1–C13": 2.23, "C6–C13": 1.42, "C11–C13": 1.44, "C15–N19": 1.46, "N19–C20": 1.45}, "bader_charge_e": -0.76, "bader_charges_e": {"Al1": 0.83, "C2": 0.02, "C6": -0.11, "C7": -0.18, "C9": -0.2, "C11": -0.28, "C13": -0.28, "C15": 0.33, "N19": -1.37, "C20": 0.33}, "work_function_eV": {"clean": 4.21, "with_it": 3.88}, "d_band_centre_of_the_bonded_atoms_when_clean_eV": 1.24, "largest_move_of_a_slab_atom_Å": 0.22, "wavenumbers_cm-1": "31i 38 42 59 73 106 114 121 125 144 168 176 186 221 252 290 299 307 326 429 499 587 601 623 772 782 826 845 865 927 935 962 1007 1012 1034 1043 1058 1066 1108 1141 1214 1221 1222 1333 1358 1367 1382 1383 1407 1411 1422 1423 1444 1444 1459 1476 2774 2832 2863 2868 2926 2956 2978 2981 2998 3114 3133 3143 3155", "structure_Å": "Al1 0.00 0.00 1.31; C2 -1.12 -3.00 2.94; H3 -1.45 -3.38 3.92; H4 -1.87 -3.30 2.20; H5 -0.17 -3.50 2.70; C6 -0.97 -1.51 3.00; C7 -1.98 -0.55 2.72; H8 -2.99 -0.77 2.39; C9 -1.45 0.75 2.95; H10 -1.98 1.70 2.81; C11 -0.11 0.61 3.39; H12 0.57 1.41 3.66; C13 0.20 -0.79 3.38; H14 1.14 -1.24 3.69; C15 3.14 2.20 2.81; H16 2.67 3.08 2.34; H17 2.75 2.11 3.84; H18 4.23 2.41 2.89; N19 2.87 1.00 2.03; C20 3.47 -0.16 2.66; H21 3.16 -0.25 3.72; H22 3.18 -1.09 2.14; H23 4.58 -0.12 2.68; Zr(s) 0.34 0.04 -1.42; Al(s) 0.20 2.66 0.00; Al(s) 2.62 1.15 0.19; Al(s) 0.44 -2.67 -0.35; Al(s) -2.10 -1.14 -0.37"}}, "notes": ["Whatever has over nine atoms other than H is in a wider cell than the rest. Each energy is taken against its own cell's clean slab."], "run_times": ["a search for a fragment's poses with the learned potential PET-MAD (163 atoms): 1,925 s on 16 vCPUs (AMD EPYC).", "a search for a step's saddles with the learned potential PET-MAD (163 atoms): 1,618 s on 16 vCPUs (Intel Xeon).", "rev-vdW-DF2 search for a saddle and its ends in our DFT code, with the learned potential PET-MAD choosing the steps, 2 runs (163 atoms): 1,584 to 5,709 s each on 16 vCPUs (AMD EPYC, Intel Xeon).", "rev-vdW-DF2 relaxation of a slab in our DFT code (140 atoms): 65 s on 16 vCPUs (AMD EPYC).", "rev-vdW-DF2 single point on a slab in our DFT code, with a search for lower electronic states, 3 runs (140 to 163 atoms): 54 to 469 s each on 16 vCPUs (AMD EPYC).", "r²SCAN+rVV10 single point on a slab in our DFT code, with a search for lower electronic states, 2 runs (140 to 163 atoms): 200 to 318 s each on 16 vCPUs (AMD EPYC, Intel Xeon).", "optB88-vdW single point on a slab in our DFT code, with a search for lower electronic states, 2 runs (140 to 163 atoms): 87 to 135 s each on 16 vCPUs (Intel Xeon).", "RPBE single point on a slab in our DFT code, with a search for lower electronic states, 2 runs (140 to 163 atoms): 33 to 146 s each on 16 vCPUs (AMD EPYC, Intel Xeon).", "searches for saddles and their ends with a learned potential, and not DFT (163 atoms): 25 s on one shared H100.", "rev-vdW-DF2 force constants of an adsorbate by finite differences in our DFT code, 4 runs (163 atoms): 1,038 to 2,355 s each on 16 vCPUs (AMD EPYC, Intel Xeon)."]}